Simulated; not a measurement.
{"formula": "AgZnInTe3", "space_group": "Cm", "property": "point defect", "of": {"defect": "N on Te's site", "site": ["Te", "2a", 0.1746, 0, 0.9364]}, "method": {"name": "r²SCAN+rVV10 supercell at one k-point, searched from several starting structures in PBEsol, corrected for its size, and set against HSE06's band edges", "program": "VASP 6.6.1, with our DFT code for the band edges and the permittivity, and pydefect 0.10.1 for the correction", "known_error": "Twenty-four acceptors' levels were 0.26 eV from measured ones on average, and mostly too deep; formation energies were 0.5 eV off for Schottky and Frenkel pairs, nearly all in halides, and a like calculation of neutral oxygen vacancies was 0.8 eV off."}, "notes": ["N₂ is taken as no richer than at 1000 K and 1 bar, and all else is at 0 K.", "Only the nearest neighbours are listed, so longer bonds may be left out.", "The remaining notes are on the crystal's structure and ground state.", "r²SCAN+rVV10 puts Cu's and Ag's filled d levels too high, so such a compound's gap is typically 0.6 to 1.1 eV too narrow, and can close.", "With spin–orbit coupling a gap in r²SCAN+rVV10 is usually too narrow, so it needn't be nearer the real one than the gap without."], "structure": {"cell": {"a": 14.823, "b": 4.45, "c": 6.367, "beta": 115.52}, "sites": [["Ag", "2a", 0, 0, 0], ["Zn", "2a", 0.3389, 0, 0.3382], ["In", "2a", 0.6688, 0, 0.6552], ["Te", "2a", 0.1746, 0, 0.9364], ["Te", "2a", 0.4945, 0, 0.2489], ["Te", "2a", 0.8377, 0, 0.5656]], "relaxed_in": "r²SCAN+rVV10", "starting_structure": "a calculated one, made by putting other elements into a structure from the Materials Project or the Crystallography Open Database and relaxing it with the learned potential PET-OMat"}, "values": {"host_band_gap_eV": 1.02, "stable_charges": [0, -1], "transition_levels": [{"charges": "0/-1", "above_valence_band_eV": 0.03, "below_conduction_band_eV": 0.99, "kind": "shallow acceptor"}], "formation_energy_with_fermi_level_at_valence_band_top_eV": {"0": 3.1, "-1": 3.13}, "formation_energy_with_fermi_level_in_mid_gap_eV": 2.62, "growth_for_these_energies": {"favours_the_defect": "most", "chemical_potentials_from_elements_at_0_K_eV": {"N": -1.03, "Te": -0.36}, "in_equilibrium_with": ["the phases into which the crystal would decompose, in its place", "elemental Ag", "N₂ gas at 1000 K and 1 bar", "solid ZnTe from the Materials Project", "solid AgInTe₂ from the Materials Project", "solid ZnIn₂Te₄ from the Materials Project"]}}, "ground_state": {"method": "r²SCAN+rVV10", "program": "our DFT code", "energy_above_hull_meV_per_atom": 14, "magnetic_order": "none"}, "notes_on_the_results": {"notes": ["Charges from +1 to −1 were calculated, in a supercell of 48 atoms whose images lie 10.9 Å apart. There, at one mean-value k-point, away from Γ, VASP relaxed ten defect structures with PBEsol, and then, with r²SCAN+rVV10, the best at each charge that the defect held. A relaxation stops, often at its first step in the second functional, once it is predicted to gain under 4 meV more in the first or 8 meV in the second, and that gain is counted. One that runs out of steps may have up to 50 meV left. The size correction (after Kumagai and Oba) uses a static permittivity of 11.3 to 12.0 by axis. Of three sites it is on the one that is lowest at a charge of −1, by 0.07 and 0.37 eV in PBEsol. Its other charges were started only there, and on another site its levels may differ.", "Aligned by the mean electrostatic potential, HSE06's valence-band top lies 0.27 eV below r²SCAN+rVV10's, and its conduction-band bottom 0.19 eV above r²SCAN+rVV10's, whose gap is 0.56 eV with the supercell's settings. These values leave out spin–orbit coupling, which narrows the ground state's gap by 0.12 eV. Unless it is said below, a deep level stays put while those edges move, so its depth changes by that edge's shift.", "The level (0/−1) is shallow: no deeper state of its hole was found by a search that began in PBEsol, and a hydrogen-like model with a calculated band mass of 0.29 free-electron masses binds it by roughly 0.029 eV.", "At a charge of −1, it has 1 Zn at 1.97 Å, 2 In at 2.18 Å and 1 Ag at 2.27 Å, where Te had 1 Zn at 2.67 Å, 1 Ag at 2.79 Å and 2 In at 2.83 Å, and one Ag atom has moved 0.7 Å towards the defect's site.", "These energies put the crystal 14 meV per atom above its competing phases of other formulas, which is within the functional's error, so it is taken as level with them, which narrows the chemical potentials' range or fixes them."]}, "run_times": {"this_property": ["Our DFT code, r²SCAN single point, 2 runs (6 atoms): 9 s (48 k-points) and 20 s (192 k-points) on 4 vCPUs (AMD EPYC).", "Our DFT code, r²SCAN single point with band energies (6 atoms, 135 k-points, bands at 164 k-points): 15 s on 16 vCPUs (AMD EPYC).", "Our DFT code, r²SCAN single point with band energies, 2 runs (6 atoms, 135 k-points): 21 s (bands at 16 k-points) and 30 s (bands at 4 k-points) on 4 vCPUs (AMD EPYC).", "Our DFT code, HSE06 single point with band energies (6 atoms, 72 k-points, bands at 1 k-point): 72 s on 16 vCPUs (AMD EPYC).", "Our DFT code, HSE06 single point (6 atoms, 72 k-points): 63 s on 16 vCPUs (AMD EPYC).", "Our DFT code, r²SCAN DFPT Γ-point phonons, permittivity and Born charges with their ground state (6 atoms, 192 k-points, further k-points of its own for the field's response): 1.7 min on 16 vCPUs (AMD EPYC).", "pydefect, finite-size charge corrections, 9 runs: 2 to 3 s each on 4 vCPUs (AMD EPYC), summing to 23 s.", "Its runs, timed or not, include those on the perfect crystal, and any on an element, but not those behind its hull of competing phases."]}}